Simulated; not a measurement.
{"series": "added F, on bare diamond(100), with symmetric dimers (2×1)", "what_changes": "the coverage", "about": "These values are gathered from the members' own records, and the series may have further members that aren't given here. A pair of members is compared in the methods that have both. The methods disagree on it if two put it in opposite orders, each by more than any stated margin, and it's otherwise too close to tell if one is within that margin. Signs are counted likewise. A percentage is null where the mean size is within the margin. Agreement between methods doesn't show that they're right.", "quantities": [{"quantity": "the mean energy of 1/2 F₂(g) → F(surface), in eV", "methods_and_checks": ["r²SCAN+rVV10, on the lowest structures that a search on learned potentials and DFT's relaxations found. A mean or a change counts from the starting surface. RPBE, rev-vdW-DF2 and HSE06 are single points on the r²SCAN+rVV10 structures and lattice, and of those only rev-vdW-DF2 has dispersion. The cell keeps the untreated lattice, so a modified layer can be strained. Energies have no zero-point, thermal or spin–orbit terms, and none is a barrier. Against measurements, r²SCAN+rVV10 overbound atoms on metals by a mean 12% of their bonds (28% for halogens), where RPBE erred by 5%, and its shifts of levels were off by 38%. Both missed our marks. No binding energy was checked on a semiconductor."], "members": [{"member": "2.0 per nm², or 1/8 for each (1×1) cell of the unreconstructed face", "note": "The added atoms lie on the surface, and break none of its back bonds.", "r²SCAN+rVV10": -3.98, "RPBE": -3.5, "rev-vdW-DF2": -3.77, "HSE06": -3.93}, {"member": "4.0 per nm², or 1/4 for each (1×1) cell of the unreconstructed face", "note": "The added atoms lie on the surface, and break none of its back bonds.", "r²SCAN+rVV10": -3.97, "RPBE": -3.49, "rev-vdW-DF2": -3.77, "HSE06": -3.92}, {"member": "7.9 per nm², or 1/2 for each (1×1) cell of the unreconstructed face", "note": "The added atoms lie on the surface, and break none of its back bonds.", "r²SCAN+rVV10": -3.97, "RPBE": -3.48, "rev-vdW-DF2": -3.76, "HSE06": -3.92}, {"member": "11.9 per nm², or 3/4 for each (1×1) cell of the unreconstructed face", "note": "The added atoms lie on the surface, and break none of its back bonds.", "r²SCAN+rVV10": -3.87, "RPBE": -3.33, "rev-vdW-DF2": -3.65, "HSE06": -3.79}, {"member": "15.8 per nm², or 1 for each (1×1) cell of the unreconstructed face", "note": "The added atoms lie on the surface, and break none of its back bonds.", "r²SCAN+rVV10": -3.81, "RPBE": -3.24, "rev-vdW-DF2": -3.58, "HSE06": -3.72}, {"member": "19.8 per nm², or 5/4 for each (1×1) cell of the unreconstructed face", "note": "Back bonds broken in the cell: 6. Added atoms that lie beneath a neighbour: 0. Atoms other than H, N, O, S and halogens that lie over 1.2 Å from the starting places that they best match: 2 C (up to 3.2 Å; 2 lifted by over 1.5 Å, and at most 1.9). New bonds among the surface's own atoms: 2 C–C. Its own record lists a doubt.", "r²SCAN+rVV10": -3.18, "RPBE": -2.6, "rev-vdW-DF2": -2.94, "HSE06": -3.02}, {"member": "23.7 per nm², or 3/2 for each (1×1) cell of the unreconstructed face", "note": "Back bonds broken in the cell: 18. Added atoms that lie beneath a neighbour: 2. Atoms other than H, N, O, S and halogens that lie over 1.2 Å from the starting places that they best match: 8 C (up to 4.0 Å; 6 lifted by over 1.5 Å, and at most 3.7). With so many moved, another matching of the atoms could give far fewer broken and new bonds. New bonds among the surface's own atoms: 10 C–C.", "r²SCAN+rVV10": -3.12, "RPBE": -2.69, "rev-vdW-DF2": -2.92, "HSE06": -3.03}], "agreement": {"margin": 0.03, "all methods": {"on_each_member's_sign": {"agree": 7, "disagree": 0}, "on_each_pair's_order": {"agree": 17, "disagree": 1, "too_close_to_tell": 3}}, "RPBE against r²SCAN+rVV10": {"on_each_member's_sign": {"agree": 7, "disagree": 0}, "on_each_pair's_order": {"agree": 17, "disagree": 1, "too_close_to_tell": 3}, "mean_difference": 0.51, "mean_absolute_difference_as_percent_of_the_mean_size": 13.8, "mean_absolute_difference_in_changes_between_members_as_percent_of_their_mean_size": 16.0}, "rev-vdW-DF2 against r²SCAN+rVV10": {"on_each_member's_sign": {"agree": 7, "disagree": 0}, "on_each_pair's_order": {"agree": 17, "disagree": 0, "too_close_to_tell": 4}, "mean_difference": 0.216, "mean_absolute_difference_as_percent_of_the_mean_size": 5.8, "mean_absolute_difference_in_changes_between_members_as_percent_of_their_mean_size": 4.4}, "HSE06 against r²SCAN+rVV10": {"on_each_member's_sign": {"agree": 7, "disagree": 0}, "on_each_pair's_order": {"agree": 17, "disagree": 0, "too_close_to_tell": 4}, "mean_difference": 0.0814, "mean_absolute_difference_as_percent_of_the_mean_size": 2.2, "mean_absolute_difference_in_changes_between_members_as_percent_of_their_mean_size": 10.4}}}, {"quantity": "the rise of the vacuum level over the slab's inside, in eV", "methods_and_checks": [{"for": ["2.0 per nm², or 1/8 for each (1×1) cell of the unreconstructed face", "4.0 per nm², or 1/4 for each (1×1) cell of the unreconstructed face", "7.9 per nm², or 1/2 for each (1×1) cell of the unreconstructed face", "11.9 per nm², or 3/4 for each (1×1) cell of the unreconstructed face", "15.8 per nm², or 1 for each (1×1) cell of the unreconstructed face"], "about": "r²SCAN+rVV10, on the lowest structures that a search on learned potentials and DFT's relaxations found. A mean or a change counts from the starting surface. RPBE, rev-vdW-DF2 and HSE06 are single points on the r²SCAN+rVV10 structures and lattice, and of those only rev-vdW-DF2 has dispersion. The cell keeps the untreated lattice, so a modified layer can be strained. Energies have no zero-point, thermal or spin–orbit terms, and none is a barrier. Against measurements, r²SCAN+rVV10 overbound atoms on metals by a mean 12% of their bonds (28% for halogens), where RPBE erred by 5%, and its shifts of levels were off by 38%. Both missed our marks. No binding energy was checked on a semiconductor."}, {"for": ["19.8 per nm², or 5/4 for each (1×1) cell of the unreconstructed face", "23.7 per nm², or 3/2 for each (1×1) cell of the unreconstructed face"], "about": "r²SCAN+rVV10, on the lowest structures that a search on learned potentials and DFT's relaxations found. A mean or a change counts from the starting surface. RPBE, rev-vdW-DF2 and HSE06 are single points on the r²SCAN+rVV10 structures and lattice, and of those only rev-vdW-DF2 has dispersion. The cell keeps the untreated lattice, so a modified layer can be strained. Energies have no zero-point, thermal or spin–orbit terms, and none is a barrier. Against measurements, r²SCAN+rVV10 overbound atoms on metals by a mean 12% of their bonds (28% for halogens), where RPBE erred by 5%, and its shifts of levels were off by 38%. Both missed our marks. No binding energy was checked on a semiconductor. A rebuilt layer's shift of levels depends on the structure that its search ended in, which all the methods share. In 76 such layers a second search moved it by a mean 22% (0.24 eV) in r²SCAN+rVV10, and by up to 2 eV, with a change of sign. It moved 78 plain overlayers' shifts by a mean 4%, and seven of those by 0.05 to 0.5 eV."}], "members": [{"member": "2.0 per nm², or 1/8 for each (1×1) cell of the unreconstructed face", "r²SCAN+rVV10": 0.27, "RPBE": 0.24, "rev-vdW-DF2": 0.24, "HSE06": 0.3}, {"member": "4.0 per nm², or 1/4 for each (1×1) cell of the unreconstructed face", "r²SCAN+rVV10": 0.54, "RPBE": 0.48, "rev-vdW-DF2": 0.47, "HSE06": 0.58}, {"member": "7.9 per nm², or 1/2 for each (1×1) cell of the unreconstructed face", "r²SCAN+rVV10": 1.01, "RPBE": 0.88, "rev-vdW-DF2": 0.87, "HSE06": 1.08}, {"member": "11.9 per nm², or 3/4 for each (1×1) cell of the unreconstructed face", "r²SCAN+rVV10": 1.29, "RPBE": 1.15, "rev-vdW-DF2": 1.16, "HSE06": 1.43}, {"member": "15.8 per nm², or 1 for each (1×1) cell of the unreconstructed face", "r²SCAN+rVV10": 1.54, "RPBE": 1.37, "rev-vdW-DF2": 1.39, "HSE06": 1.71}, {"member": "19.8 per nm², or 5/4 for each (1×1) cell of the unreconstructed face", "note": "Its own record lists a doubt.", "r²SCAN+rVV10": 1.46, "RPBE": 1.33, "rev-vdW-DF2": 1.35, "HSE06": 1.63}, {"member": "23.7 per nm², or 3/2 for each (1×1) cell of the unreconstructed face", "r²SCAN+rVV10": 1.75, "RPBE": 1.6, "rev-vdW-DF2": 1.59, "HSE06": 1.93}], "agreement": {"margin": 0.03, "all methods": {"on_each_member's_sign": {"agree": 7, "disagree": 0}, "on_each_pair's_order": {"agree": 21, "disagree": 0}}, "RPBE against r²SCAN+rVV10": {"on_each_member's_sign": {"agree": 7, "disagree": 0}, "on_each_pair's_order": {"agree": 21, "disagree": 0}, "mean_difference": -0.116, "mean_absolute_difference_as_percent_of_the_mean_size": 10.3, "mean_absolute_difference_in_changes_between_members_as_percent_of_their_mean_size": 8.9}, "rev-vdW-DF2 against r²SCAN+rVV10": {"on_each_member's_sign": {"agree": 7, "disagree": 0}, "on_each_pair's_order": {"agree": 21, "disagree": 0}, "mean_difference": -0.113, "mean_absolute_difference_as_percent_of_the_mean_size": 10.1, "mean_absolute_difference_in_changes_between_members_as_percent_of_their_mean_size": 8.4}, "HSE06 against r²SCAN+rVV10": {"on_each_member's_sign": {"agree": 7, "disagree": 0}, "on_each_pair's_order": {"agree": 21, "disagree": 0}, "mean_difference": 0.114, "mean_absolute_difference_as_percent_of_the_mean_size": 10.2, "mean_absolute_difference_in_changes_between_members_as_percent_of_their_mean_size": 11.8}}}, {"quantity": "the energy to take off CF(g), in eV", "methods_and_checks": ["r²SCAN+rVV10. Each value is one local removal from the lowest structure that a search found, with ligands from within 5 Å. What stays behind was only relaxed, so a value is an upper bound, and can jump by several eV between members with the atom that was within reach and how well its hole heals. All the methods share those structures, so their agreement doesn't make such a jump a trend in etching. None has been checked against a measurement. RPBE, rev-vdW-DF2 and HSE06 are single points on the r²SCAN+rVV10 structures and lattice, and of those only rev-vdW-DF2 has dispersion. The cell keeps the untreated lattice, so a modified layer can be strained. Energies have no zero-point, thermal or spin–orbit terms, and none is a barrier."], "members": [{"member": "2.0 per nm², or 1/8 for each (1×1) cell of the unreconstructed face", "note": "Bonds cut: 3 C–C. It had 1 of its 1 ligand already. Its own record lists a doubt.", "r²SCAN+rVV10": 8.28, "RPBE": 7.69, "rev-vdW-DF2": 8.53, "HSE06": 8.59}, {"member": "4.0 per nm², or 1/4 for each (1×1) cell of the unreconstructed face", "note": "Bonds cut: 3 C–C. It had 1 of its 1 ligand already. Its own record lists a doubt.", "r²SCAN+rVV10": 8.27, "RPBE": 7.68, "rev-vdW-DF2": 8.53, "HSE06": 8.57}, {"member": "7.9 per nm², or 1/2 for each (1×1) cell of the unreconstructed face", "note": "Bonds cut: 3 C–C. It had 1 of its 1 ligand already. Its own record lists a doubt.", "r²SCAN+rVV10": 8.33, "RPBE": 7.76, "rev-vdW-DF2": 8.61, "HSE06": 8.67}, {"member": "11.9 per nm², or 3/4 for each (1×1) cell of the unreconstructed face", "note": "Bonds cut: 3 C–C. It had 1 of its 1 ligand already.", "r²SCAN+rVV10": 8.44, "RPBE": 7.54, "rev-vdW-DF2": 8.48, "HSE06": 8.69}, {"member": "15.8 per nm², or 1 for each (1×1) cell of the unreconstructed face", "note": "Bonds cut: 3 C–C. It had 1 of its 1 ligand already.", "r²SCAN+rVV10": 8.59, "RPBE": 7.4, "rev-vdW-DF2": 8.44, "HSE06": 8.8}], "agreement": {"margin": 0.03, "all methods": {"on_each_member's_sign": {"agree": 5, "disagree": 0}, "on_each_pair's_order": {"agree": 2, "disagree": 7, "too_close_to_tell": 1}}, "RPBE against r²SCAN+rVV10": {"on_each_member's_sign": {"agree": 5, "disagree": 0}, "on_each_pair's_order": {"agree": 2, "disagree": 7, "too_close_to_tell": 1}, "mean_difference": -0.768, "mean_absolute_difference_as_percent_of_the_mean_size": 9.2, "mean_absolute_difference_in_changes_between_members_as_percent_of_their_mean_size": 193.7}, "rev-vdW-DF2 against r²SCAN+rVV10": {"on_each_member's_sign": {"agree": 5, "disagree": 0}, "on_each_pair's_order": {"agree": 2, "disagree": 7, "too_close_to_tell": 1}, "mean_difference": 0.136, "mean_absolute_difference_as_percent_of_the_mean_size": 2.3, "mean_absolute_difference_in_changes_between_members_as_percent_of_their_mean_size": 135.0}, "HSE06 against r²SCAN+rVV10": {"on_each_member's_sign": {"agree": 5, "disagree": 0}, "on_each_pair's_order": {"agree": 8, "disagree": 0, "too_close_to_tell": 2}, "mean_difference": 0.282, "mean_absolute_difference_as_percent_of_the_mean_size": 3.4, "mean_absolute_difference_in_changes_between_members_as_percent_of_their_mean_size": 40.0}}}, {"quantity": "the energy to take off CF₂(g), in eV", "methods_and_checks": ["r²SCAN+rVV10. Each value is one local removal from the lowest structure that a search found, with ligands from within 5 Å. What stays behind was only relaxed, so a value is an upper bound, and can jump by several eV between members with the atom that was within reach and how well its hole heals. All the methods share those structures, so their agreement doesn't make such a jump a trend in etching. None has been checked against a measurement. RPBE, rev-vdW-DF2 and HSE06 are single points on the r²SCAN+rVV10 structures and lattice, and of those only rev-vdW-DF2 has dispersion. The cell keeps the untreated lattice, so a modified layer can be strained. Energies have no zero-point, thermal or spin–orbit terms, and none is a barrier."], "members": [{"member": "2.0 per nm², or 1/8 for each (1×1) cell of the unreconstructed face", "note": "Bonds cut: 3 C–C and 1 C–F. It had 1 of its 2 ligands, and took 1 from other atoms. Its own record lists a doubt.", "r²SCAN+rVV10": 8.18, "RPBE": 7.35, "rev-vdW-DF2": 8.34, "HSE06": 8.44}, {"member": "4.0 per nm², or 1/4 for each (1×1) cell of the unreconstructed face", "note": "Bonds cut: 3 C–C and 1 C–F. It had 1 of its 2 ligands, and took 1 from other atoms. Its own record lists a doubt.", "r²SCAN+rVV10": 8.18, "RPBE": 7.35, "rev-vdW-DF2": 8.34, "HSE06": 8.44}, {"member": "7.9 per nm², or 1/2 for each (1×1) cell of the unreconstructed face", "note": "Bonds cut: 3 C–C and 2 C–F. It had none of its 2 ligands, and took 2 from other atoms.", "r²SCAN+rVV10": 8.27, "RPBE": 7.22, "rev-vdW-DF2": 8.2, "HSE06": 8.35}, {"member": "11.9 per nm², or 3/4 for each (1×1) cell of the unreconstructed face", "note": "Bonds cut: 3 C–C and 1 C–F. It had 1 of its 2 ligands, and took 1 from other atoms.", "r²SCAN+rVV10": 7.72, "RPBE": 6.28, "rev-vdW-DF2": 7.45, "HSE06": 7.71}, {"member": "15.8 per nm², or 1 for each (1×1) cell of the unreconstructed face", "note": "Bonds cut: 3 C–C and 1 C–F. It had 1 of its 2 ligands, and took 1 from other atoms.", "r²SCAN+rVV10": 7.65, "RPBE": 6.13, "rev-vdW-DF2": 7.35, "HSE06": 7.6}, {"member": "19.8 per nm², or 5/4 for each (1×1) cell of the unreconstructed face", "note": "Bonds cut: 1 C–C and 1 C–F. It had 2 of its 2 ligands already. Its own record lists a doubt.", "r²SCAN+rVV10": 1.36, "RPBE": 0.03, "rev-vdW-DF2": 1.01, "HSE06": 0.84}, {"member": "23.7 per nm², or 3/2 for each (1×1) cell of the unreconstructed face", "note": "Bonds cut: 1 C–C and 1 C–F. It had 2 of its 2 ligands already.", "r²SCAN+rVV10": 2.8, "RPBE": 2.0, "rev-vdW-DF2": 2.57, "HSE06": 2.51}], "agreement": {"margin": 0.03, "all methods": {"on_each_member's_sign": {"agree": 6, "disagree": 0, "too_close_to_tell": 1}, "on_each_pair's_order": {"agree": 18, "disagree": 2, "too_close_to_tell": 1}}, "RPBE against r²SCAN+rVV10": {"on_each_member's_sign": {"agree": 6, "disagree": 0, "too_close_to_tell": 1}, "on_each_pair's_order": {"agree": 18, "disagree": 2, "too_close_to_tell": 1}, "mean_difference": -1.11, "mean_absolute_difference_as_percent_of_the_mean_size": 17.7, "mean_absolute_difference_in_changes_between_members_as_percent_of_their_mean_size": 12.1}, "rev-vdW-DF2 against r²SCAN+rVV10": {"on_each_member's_sign": {"agree": 7, "disagree": 0}, "on_each_pair's_order": {"agree": 18, "disagree": 2, "too_close_to_tell": 1}, "mean_difference": -0.129, "mean_absolute_difference_as_percent_of_the_mean_size": 3.5, "mean_absolute_difference_in_changes_between_members_as_percent_of_their_mean_size": 8.3}, "HSE06 against r²SCAN+rVV10": {"on_each_member's_sign": {"agree": 7, "disagree": 0}, "on_each_pair's_order": {"agree": 18, "disagree": 2, "too_close_to_tell": 1}, "mean_difference": -0.0386, "mean_absolute_difference_as_percent_of_the_mean_size": 3.3, "mean_absolute_difference_in_changes_between_members_as_percent_of_their_mean_size": 11.1}}}, {"quantity": "the energy to take off CF₄(g), in eV", "methods_and_checks": ["r²SCAN+rVV10. Each value is one local removal from the lowest structure that a search found, with ligands from within 5 Å. What stays behind was only relaxed, so a value is an upper bound, and can jump by several eV between members with the atom that was within reach and how well its hole heals. All the methods share those structures, so their agreement doesn't make such a jump a trend in etching. None has been checked against a measurement. RPBE, rev-vdW-DF2 and HSE06 are single points on the r²SCAN+rVV10 structures and lattice, and of those only rev-vdW-DF2 has dispersion. The cell keeps the untreated lattice, so a modified layer can be strained. Energies have no zero-point, thermal or spin–orbit terms, and none is a barrier."], "members": [{"member": "7.9 per nm², or 1/2 for each (1×1) cell of the unreconstructed face", "note": "Bonds cut: 3 C–C and 4 C–F. It had none of its 4 ligands, and took 4 from other atoms.", "r²SCAN+rVV10": 8.49, "RPBE": 7.6, "rev-vdW-DF2": 8.84, "HSE06": 8.61}, {"member": "11.9 per nm², or 3/4 for each (1×1) cell of the unreconstructed face", "note": "Bonds cut: 3 C–C and 3 C–F. It had 1 of its 4 ligands, and took 3 from other atoms.", "r²SCAN+rVV10": 7.47, "RPBE": 5.93, "rev-vdW-DF2": 7.35, "HSE06": 7.26}, {"member": "15.8 per nm², or 1 for each (1×1) cell of the unreconstructed face", "note": "Bonds cut: 3 C–F and 3 C–C. It had 1 of its 4 ligands, and took 3 from other atoms.", "r²SCAN+rVV10": 7.12, "RPBE": 5.45, "rev-vdW-DF2": 7.03, "HSE06": 6.82}, {"member": "19.8 per nm², or 5/4 for each (1×1) cell of the unreconstructed face", "note": "Bonds cut: 1 C–C and 1 C–F. It had 3 of its 4 ligands, and took 1 from other atoms. Its own record lists a doubt.", "r²SCAN+rVV10": -0.61, "RPBE": -2.26, "rev-vdW-DF2": -0.82, "HSE06": -1.39}, {"member": "23.7 per nm², or 3/2 for each (1×1) cell of the unreconstructed face", "note": "Bonds cut: 1 C–C and 1 C–F. It had 3 of its 4 ligands, and took 1 from other atoms.", "r²SCAN+rVV10": 2.15, "RPBE": 1.04, "rev-vdW-DF2": 1.81, "HSE06": 1.86}], "agreement": {"margin": 0.03, "all methods": {"on_each_member's_sign": {"agree": 5, "disagree": 0}, "on_each_pair's_order": {"agree": 10, "disagree": 0}}, "RPBE against r²SCAN+rVV10": {"on_each_member's_sign": {"agree": 5, "disagree": 0}, "on_each_pair's_order": {"agree": 10, "disagree": 0}, "mean_difference": -1.37, "mean_absolute_difference_as_percent_of_the_mean_size": 26.5, "mean_absolute_difference_in_changes_between_members_as_percent_of_their_mean_size": 8.9}, "rev-vdW-DF2 against r²SCAN+rVV10": {"on_each_member's_sign": {"agree": 5, "disagree": 0}, "on_each_pair's_order": {"agree": 10, "disagree": 0}, "mean_difference": -0.082, "mean_absolute_difference_as_percent_of_the_mean_size": 4.3, "mean_absolute_difference_in_changes_between_members_as_percent_of_their_mean_size": 6.4}, "HSE06 against r²SCAN+rVV10": {"on_each_member's_sign": {"agree": 5, "disagree": 0}, "on_each_pair's_order": {"agree": 10, "disagree": 0}, "mean_difference": -0.292, "mean_absolute_difference_as_percent_of_the_mean_size": 6.6, "mean_absolute_difference_in_changes_between_members_as_percent_of_their_mean_size": 8.0}}}, {"quantity": "the energy to take off CF₃(g), in eV", "methods_and_checks": ["r²SCAN+rVV10. Each value is one local removal from the lowest structure that a search found, with ligands from within 5 Å. What stays behind was only relaxed, so a value is an upper bound, and can jump by several eV between members with the atom that was within reach and how well its hole heals. All the methods share those structures, so their agreement doesn't make such a jump a trend in etching. None has been checked against a measurement. RPBE, rev-vdW-DF2 and HSE06 are single points on the r²SCAN+rVV10 structures and lattice, and of those only rev-vdW-DF2 has dispersion. The cell keeps the untreated lattice, so a modified layer can be strained. Energies have no zero-point, thermal or spin–orbit terms, and none is a barrier."], "members": [{"member": "19.8 per nm², or 5/4 for each (1×1) cell of the unreconstructed face", "note": "Bonds cut: 1 C–C. It had 3 of its 3 ligands already. Its own record lists a doubt.", "r²SCAN+rVV10": 1.13, "RPBE": -0.32, "rev-vdW-DF2": 0.98, "HSE06": 0.45}, {"member": "23.7 per nm², or 3/2 for each (1×1) cell of the unreconstructed face", "note": "Bonds cut: 1 C–C. It had 3 of its 3 ligands already.", "r²SCAN+rVV10": 3.47, "RPBE": 2.76, "rev-vdW-DF2": 3.45, "HSE06": 3.26}], "agreement": {"margin": 0.03, "all methods": {"on_each_member's_sign": {"agree": 1, "disagree": 1}, "on_each_pair's_order": {"agree": 1, "disagree": 0}}, "RPBE against r²SCAN+rVV10": {"on_each_member's_sign": {"agree": 1, "disagree": 1}, "on_each_pair's_order": {"agree": 1, "disagree": 0}, "mean_difference": -1.08, "mean_absolute_difference_as_percent_of_the_mean_size": 47.0, "mean_absolute_difference_in_changes_between_members_as_percent_of_their_mean_size": 31.6}, "rev-vdW-DF2 against r²SCAN+rVV10": {"on_each_member's_sign": {"agree": 2, "disagree": 0}, "on_each_pair's_order": {"agree": 1, "disagree": 0}, "mean_difference": -0.085, "mean_absolute_difference_as_percent_of_the_mean_size": 3.7, "mean_absolute_difference_in_changes_between_members_as_percent_of_their_mean_size": 5.6}, "HSE06 against r²SCAN+rVV10": {"on_each_member's_sign": {"agree": 2, "disagree": 0}, "on_each_pair's_order": {"agree": 1, "disagree": 0}, "mean_difference": -0.445, "mean_absolute_difference_as_percent_of_the_mean_size": 19.3, "mean_absolute_difference_in_changes_between_members_as_percent_of_their_mean_size": 20.1}}}]}